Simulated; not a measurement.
{"formula": "AgIrO4", "space_group": "P-1", "property": "band gap", "method": {"name": "HSE06, without phonons or spin–orbit coupling", "program": "dft", "known_error": "In our one test on a magnet of a 4d or 5d metal HSE06's gap was about 2 eV wider than the measured one, and in 44 magnetic insulators of 3d metals it missed by 0.7 eV on average."}, "notes": ["HSE06's band edges were sought on its k-mesh, at points where the ground state's bands lie at or near their edges, and where its own levels pointed to a narrower gap. So a place that symmetry doesn't fix is usually taken from those bands, and is only rough.", "HSE06 with spin–orbit coupling isn't set up here for magnets.", "Spin–orbit coupling, which is left out, may change this gap.", "An atomic sphere holds only a third to three quarters of a 4d or 5d ion's spin.", "Coordinates of k are in the reciprocal axes of the conventional cell.", "The remaining notes are on the crystal's structure and ground state.", "Without a U, r²SCAN can turn an insulating oxide or halide with moments into a metal.", "The magnetic orders were compared without spin–orbit coupling, which is strong on Ir, and can change which is lowest.", "r²SCAN can give a metal moments that are too large, or that the real one lacks, and can choose the wrong order."], "caution": "Some of these results are doubtful; see the notes after them.", "values": {"band_gap_eV": 0.77, "gap_type": "indirect", "valence_top_at": "near k = (−0.17, 0.33, 0.17)", "conduction_bottom_at": "near k = (0.06, −0.14, 0.09)", "least_direct_gap_eV": 0.8, "least_direct_gap_at": "near k = (0.12, −0.14, 0.14)", "band_gap_with_spin_orbit_eV": null, "sizes_of_the_largest_moments_within_atomic_spheres_μB": {"Ir": 0.87, "O": 0.37, "Ag": 0.35}}, "structure": {"cell": {"a": 4.844, "b": 5.123, "c": 5.963, "alpha": 89.59, "beta": 85.13, "gamma": 84.98}, "sites": [["Ag", "2i", 0.0193, 0.2375, 0.1753], ["Ir", "2i", 0.4897, 0.2516, 0.6495], ["O", "2i", 0.2288, 0.4046, 0.8651], ["O", "2i", 0.2805, 0.955, 0.5979], ["O", "2i", 0.2864, 0.8916, 0.1432], ["O", "2i", 0.2991, 0.452, 0.4099]], "relaxed_in": "r²SCAN", "starting_structure": "a calculated one from the Open Quantum Materials Database"}, "ground_state": {"method": "r²SCAN", "program": "dft", "energy_above_hull_meV_per_atom": 58, "band_gap_eV": 0.0, "band_gap_with_spin_orbit_eV": 0.0, "magnetic_order": "antiferromagnetic"}, "notes_on_the_results": {"notes": ["HSE06's run for the gap ends with other moments than the ground state's: the moment on one Ag goes from 0.04 to 0.35 μB.", "HSE06 can hold up moments and open a false gap in a compound of a 4d or 5d metal that is really a metal, as many ruthenates and molybdates are.", "The structure was relaxed as a metal's, since r²SCAN leaves it no gap."]}, "run_times": {"this_property": ["HSE06 single point with band energies, 4 runs (12 atoms, 108 k-points, spin-polarised): from 89 s to 2.1 min (both of those: bands at 15 k-points) on 16 vCPUs (AMD EPYC), summing to 7.0 min.", "PBEsol+U single point, 4 runs (12 atoms, 3×3×3 k-mesh, spin-polarised): 10 to 15 s each on 4 vCPUs (AMD EPYC), summing to 52 s.", "PBEsol+U search for the lowest filling of the orbitals (12 atoms, 3×3×3 k-mesh, spin-polarised, light settings): 58 s on 4 vCPUs (AMD EPYC).", "Together these used 2.0 vCPU-hours."]}}